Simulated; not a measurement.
{"formula": "CdGeAs2", "space_group": "I-42d", "property": "point defect", "of": {"defect": "C on As's site"}, "method": {"name": "r²SCAN+rVV10 supercell at one k-point, searched from several starting structures in PBEsol, corrected for its size, and set against HSE06's band edges", "program": "VASP 6.6.1, with our DFT code for the band edges and the permittivity, and pydefect 0.10.1 for the correction", "known_error": "Twenty-four acceptors' levels were 0.26 eV from measured ones on average, and mostly too deep; formation energies were 0.5 eV off for Schottky and Frenkel pairs, nearly all in halides, and a like calculation of neutral oxygen vacancies was 0.8 eV off."}, "notes": ["Charges from +1 to −1 were calculated, in a supercell of 48 atoms whose images lie 11.0 Å apart. There, at one mean-value k-point, away from Γ, VASP relaxed eight defect structures with PBEsol, and then, with r²SCAN+rVV10, the best at each charge that the defect held. A relaxation stops, often at its first step in the second functional, once it is predicted to gain under 4 meV more in the first or 8 meV in the second, and that gain is counted. One that runs out of steps may have up to 50 meV left. The size correction (after Kumagai and Oba) uses a static permittivity of 15.2 to 15.7 by axis, from our DFT code's perturbation theory with r²SCAN. That functional gives this crystal a direct gap of only 0.18 eV, so the permittivity is a rough one, from a coarse k-mesh that avoids the points of high symmetry.", "Only the nearest neighbours are listed, so longer bonds may be left out."], "caution": "Some of these results are doubtful; see the notes after them.", "values": {"host_band_gap_eV": 0.52, "stable_charges": [0, -1], "transition_levels": [{"charges": "0/-1", "above_valence_band_eV": 0.01, "below_conduction_band_eV": 0.51, "kind": "shallow acceptor"}], "formation_energy_with_fermi_level_at_valence_band_top_eV": {"0": 2.75, "-1": 2.77}, "formation_energy_with_fermi_level_in_mid_gap_eV": 2.5, "growth_for_these_energies": {"favours_the_defect": "most", "chemical_potentials_from_elements_at_0_K_eV": {"C": 0.0, "As": -0.21}, "in_equilibrium_with": ["elemental C", "elemental Ge", "solid Cd₃As₂ from the Materials Project"]}}, "structure": {"cell": {"a": 5.957, "c": 11.236}, "sites": [["Cd", "4a", 0, 0, 0], ["Ge", "4b", 0, 0, 0.5], ["As", "8d", 0.2784, 0.25, 0.125]], "relaxed_in": "r²SCAN+rVV10", "starting_structure": "a calculated one from the Materials Project"}, "ground_state": {"method": "r²SCAN+rVV10", "program": "our DFT code", "energy_above_hull_meV_per_atom": 0, "magnetic_order": "none"}, "notes_on_the_results": {"notes": ["Aligned by the mean electrostatic potential, HSE06's valence-band top lies 0.15 eV below r²SCAN+rVV10's, and its conduction-band bottom 0.21 eV above r²SCAN+rVV10's, whose gap is 0.17 eV with the supercell's settings. Unless it is said below, a deep level stays put while those edges move, so its depth changes by that edge's shift.", "The level (0/−1) is shallow: no deeper state of its hole was found by a search that began in PBEsol, and a hydrogen-like model with a calculated band mass of 0.23 free-electron masses binds it by roughly 0.013 eV.", "At a charge of −1, it has 2 Ge at 1.97 Å and 2 Cd at 2.28 Å, where As had 2 Ge at 2.44 Å and 2 Cd at 2.63 Å.", "With the Fermi level at the valence-band top, the formation energy is 4.38 eV at a charge of +1. By these runs that charge is never stable, and in a larger cell the defect may not keep it.", "The remaining notes are on the crystal's structure and ground state.", "In r²SCAN+rVV10, a gap as narrow as this crystal's is often half the real one, or less."]}, "run_times": {"this_property": ["Our DFT code, r²SCAN single point, 2 runs (8 atoms): 5 s (75 k-points) and 8 s (200 k-points) on 4 vCPUs (AMD EPYC).", "Our DFT code, r²SCAN single point with band energies, 4 runs (8 atoms): from 6 s (147 k-points, bands at 3 k-points) to 13 s (5×5×5 k-mesh, bands at 4 k-points) on 4 vCPUs (AMD EPYC), summing to 39 s.", "Our DFT code, HSE06 single point (8 atoms, 75 k-points): 23 s on 16 vCPUs (AMD EPYC).", "Our DFT code, HSE06 single point with band energies (8 atoms, 75 k-points, bands at 3 k-points): 57 s on 16 vCPUs (AMD EPYC).", "Our DFT code, r²SCAN DFPT permittivity and Born charges with their ground state (8 atoms, 75 k-points): 13 min on 4 vCPUs (AMD EPYC).", "Our DFT code, r²SCAN DFPT Γ-point phonons with their ground state (8 atoms, 75 k-points): 9.9 min on 16 vCPUs (AMD EPYC).", "pydefect, finite-size charge corrections, 7 runs: 2 to 3 s each on 4 vCPUs (AMD EPYC), summing to 16 s.", "Its runs, timed or not, include those on the perfect crystal, and any on an element, but not those behind its hull of competing phases."]}}